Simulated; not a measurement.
{"formula": "Cu2AlBSe4", "space_group": "I-4", "property": "point defect", "of": {"defect": "Si on B's site"}, "method": {"name": "HSE06 supercell at one k-point, with the atoms held where r²SCAN left them after a search in PBEsol, and corrected for its size", "program": "VASP 6.6.1, with our DFT code for the band gap and the permittivities, and pydefect 0.10.1 for the correction"}, "notes": ["Only the nearest neighbours are listed, so longer bonds may be left out.", "The remaining notes are on the crystal's structure and ground state.", "r²SCAN puts Cu's and Ag's filled d levels too high, so such a compound's gap is typically 0.6 to 1.1 eV too narrow, and can close."], "caution": "Some of these results are doubtful; see the notes after them.", "structure": {"cell": {"a": 5.424, "c": 10.442}, "sites": [["Cu", "2a", 0, 0, 0], ["Cu", "2c", 0, 0.5, 0.25], ["Al", "2b", 0, 0, 0.5], ["B", "2d", 0, 0.5, 0.75], ["Se", "8g", 0.222, 0.2754, 0.8645]], "relaxed_in": "r²SCAN", "starting_structure": "a calculated one from the Open Quantum Materials Database"}, "values": {"host_band_gap_eV": 2.64, "stable_charges": [1, -1], "transition_levels": [{"charges": "+1/-1", "above_valence_band_eV": 1.8, "below_conduction_band_eV": 0.83}]}, "ground_state": {"method": "r²SCAN", "program": "our DFT code", "energy_above_hull_meV_per_atom": 35, "magnetic_order": "none"}, "notes_on_the_results": {"notes": ["Charges from +1 to −3 were calculated, in a supercell of 48 atoms whose images lie 10.0 Å apart. There, at one mean-value k-point, away from Γ, VASP relaxed 20 defect structures with PBEsol, and then, with r²SCAN, the best at each charge that the defect held. A relaxation stops, often at its first step in the second functional, once it is predicted to gain under 4 meV more in the first or 8 meV in the second, and that gain is counted. One that runs out of steps may have up to 50 meV left. The size correction (after Kumagai and Oba) uses a static permittivity of 9.5.", "VASP then ran HSE06 on five of the defect's structures and on the perfect cell, with the atoms held. Those are the states that were stable in r²SCAN or might become so, and the hybrid hasn't tested any other charge. The valence-band top is the perfect cell's highest level, moved by r²SCAN's step from its k-point to the true top, and the gap of 2.6 eV is HSE06's by our DFT code.", "As the Fermi level rises through the gap, the defect's charge goes from +1 to −1. (+1/−1) lies 1.80 eV above the valence-band top and 0.83 eV below the conduction-band bottom. It takes more than one electron at once (negative U), and there the charge 0 lies 0.36 eV higher.", "Counting from the valence-band top, the study from r²SCAN's energies, in the same gap, has (+1/−1) at 1.73 eV.", "At a charge of +1, it has 4 Se at 2.28 Å, where B had 4 Se at 2.09 Å. At a charge of −1, it has 3 Se at 2.38 to 2.44 Å, 2 Cu at 2.56 Å and 1 Al at 2.74 Å, where B had 4 Se at 2.09 Å (of which 1 Se is now 3.78 Å away), and lies 1.6 Å off the site.", "HSE06 often makes so wide a gap too narrow, by a few tenths of an eV or, in the widest, by over 2 eV, so levels may lie further from one edge or both than is given, and one just inside the true gap may be missed."], "on_the_method": {"known_error": "Twenty donors' levels were 0.13 eV from measured ones on average, but the eight deeper than 0.1 eV were 0.3 off and the worst 1.2."}}, "run_times": {"this_property": ["Our DFT code, r²SCAN single point (8 atoms, 75 k-points): 7 s on 4 vCPUs (AMD EPYC).", "Our DFT code, HSE06 single point with band energies (8 atoms, 75 k-points, bands at 3 k-points): 53 s on 16 vCPUs (AMD EPYC).", "Our DFT code, r²SCAN single point with band energies (8 atoms, 128 k-points, bands at 4 k-points): 8 s on 4 vCPUs (AMD EPYC).", "Our DFT code, r²SCAN DFPT Γ-point phonons, permittivity and Born charges with their ground state (8 atoms, 5×5×5 k-mesh, further k-points of its own for the field's response): 35 s on 16 vCPUs (AMD EPYC).", "pydefect, finite-size charge corrections, 28 runs: 1 to 3 s each on 4 vCPUs (AMD EPYC), summing to 57 s.", "Its runs, timed or not, include those on the perfect crystal, and the semilocal search for the defect's structures."]}}